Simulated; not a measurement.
{"title": "Diffusion of Sc through Ta₂C, by Ta vacancies", "series": ["Guests in Ta₂C, on the Ta site", "Sc in conducting carbides, on a metal's site"], "method": "Plane-wave PAW DFT in our DFT code, in a neutral periodic cell of the ideal crystal, of fixed size, at 0 K, with no zero-point energy or spin–orbit coupling. The learned potential PET-OMat-S 1.0 proposed starting structures, and gives none of the values. r²SCAN relaxed them with quicker settings: a 2×2×2 k-mesh, a smearing of 0.2 eV, coarser grids, larger cores for a host's late metals, and plane waves that fade out around 390 eV. r²SCAN's energies are single points at those structures, on a 6×6×6 mesh (interpolated from a coarser one) with that cutoff at 390 eV and a search for lower electronic and magnetic states, and are extrapolated from a smearing of 0.1 eV to none. PBEsol, RPBE and optB86b-vdW gave single points on the coarse mesh, with spin only where r²SCAN has moments and with those structures stretched to each one's own lattice, and take r²SCAN's correction for the mesh. Tantalum has 13 valence electrons.", "search": "The potential found 16 forms and tried 84 paths between them. r²SCAN then made 15 relaxations, screened the saddles that could matter by single points, and made 9 climbing-image elastic bands, from bent starts. No saddle's vibrations were calculated. The search allows one vacancy, within 5.5 Å of the guest, and at most one host atom on a wrong site, so it leaves out clusters of vacancies. This is diffusion through the perfect lattice, while in a real film grain boundaries are often much faster.", "definitions": "The migration barrier is the highest saddle of the lowest path found on which the guest can travel without end, over the defect's lowest form. The pair has to travel as a whole, so the vacancy must also get round the guest, or leave it and come back. A binding energy is positive where the two attract. The activation energies are the highest saddle over the lone guest on its site, with and without the cost of making the vacancy, and hold at low temperature while few guests are paired. But where a vacancy costs less than the binding energy, most guests on these sites are paired in equilibrium, so the one with equilibrium vacancies counts from the pair, and equals the migration barrier. Clusters aren't allowed for. A guest that prefers another sort of site has to pay that difference too. A removed host atom goes to a reservoir at either of two limits. Each is where the host meets that pure element (body-centred cubic Ta; diamond) or, if that comes first, where the other element's vacancies cost nothing. Each method has its own limits, which are named as in r²SCAN. These are outer bounds, which ignore antisites, the host's other compounds and any that the guest would form. A relaxation volume is by how much the defect would swell the crystal at a fixed shape (which the bulk modulus also assumes), and directions are on the conventional cell's three axes.", "known_errors": "Against measurements, the main method's activation energies with equilibrium vacancies, taken at a pure element's chemical potential or midway between the two and not at these records' narrower limits, were 51% off on average (2.25 eV, and at worst 101% too high, for Mo in MoSi₂) for 10 cases in TiC, ZrC, NbC, NiAl, MoSi₂, TiSi₂, CoSi₂ and TiN, and 9 were too high. That misses our mark for the values. The other functionals erred alike. The cell's size and the search's limits explain a part. The rest, which wasn't tested, is probably that real samples are off stoichiometry, and diffuse by clusters of defects or along boundaries. So diffusion in a real film may be many decades faster. The barrier wasn't checked apart from the other terms. In tests, a final mesh 1.6 times as dense moved 9 barriers by 0.01 eV on average (0.4% of their size, and 0.03 eV at most), and 21 vacancies' formation energies by 0.03 eV on average (1.4% of their size, and 0.13 eV at most). Cells of twice the size moved 14 barriers by 0.09 eV on average (3.0% of their size, and 0.39 eV at most), and 12 vacancies' formation energies by 0.07 eV on average (2.3% of their size, and 0.29 eV at most). VASP in our DFT code's place moved 7 barriers by 0.01 eV on average (0.3% of their size, and 0.02 eV at most), and 4 vacancies' formation energies by 0.01 eV on average (0.3% of their size, and 0.02 eV at most). The search can miss a lower path or form. Of 53 routes that a test searched again, twice as hard and with other potentials, 4 ended with a saddle or a resting form over 0.1 eV lower, and 2 with one that much higher, by up to 23% of the barrier. Binding energies are less sure in proportion. The denser mesh moved 7 of them by 0.03 eV on average (9% of their size, and 0.06 eV at most), and the larger cells moved 10 by 0.04 eV (10%, and 0.14 eV at most).", "host": {"name": "Ta₂C", "structure": "anti-CdI₂ type", "space_group": "P-3m1 (164)", "r²SCAN lattice constants, Å": [3.11, 3.11, 4.942], "r²SCAN bulk modulus, GPa": 270, "supercell": "108 sites, at least 11.85 Å from their images", "formation energy, eV per atom": {"r²SCAN": -0.73, "PBEsol": -0.67, "RPBE": -0.66, "optB86b-vdW": -0.66}, "r²SCAN mean Bader charges, e": {"Ta": 1.0, "C": -2.01}, "r²SCAN chemical potentials, in eV from the pure elements'": {"Ta-rich": {"Ta": 0.0, "C": -2.19}, "C-rich": {"Ta": -1.1, "C": 0.0}}}, "values": {"migration barrier, eV": {"r²SCAN": 3.64, "PBEsol": 3.65, "RPBE": 3.53, "optB86b-vdW": 3.47}, "vacancy's formation energy, eV": {"against pure Ta": {"r²SCAN": 5.46, "PBEsol": 5.68, "RPBE": 5.16, "optB86b-vdW": 5.49}, "Ta-rich": {"r²SCAN": 5.46, "PBEsol": 5.68, "RPBE": 5.16, "optB86b-vdW": 5.49}, "C-rich": {"r²SCAN": 4.36, "PBEsol": 4.68, "RPBE": 4.17, "optB86b-vdW": 4.5}}, "activation energy with equilibrium vacancies, eV": {"Ta-rich": {"r²SCAN": 8.68, "PBEsol": 8.75, "RPBE": 8.19, "optB86b-vdW": 8.45}, "C-rich": {"r²SCAN": 7.58, "PBEsol": 7.75, "RPBE": 7.2, "optB86b-vdW": 7.46}}, "binding energy of the lowest pair, eV": {"r²SCAN": 0.42, "PBEsol": 0.58, "RPBE": 0.5, "optB86b-vdW": 0.51}, "activation energy at a fixed concentration of vacancies, eV": {"r²SCAN": 3.22, "PBEsol": 3.07, "RPBE": 3.03, "optB86b-vdW": 2.96}, "r²SCAN binding energy of a pair 5.34 Å apart, partly with the quicker settings, eV": 0.01, "the path's highest hop that moves the guest": {"in which": "the guest moves 3.01 Å", "its top over the lowest pair, eV": {"r²SCAN": 3.42, "PBEsol": 3.34, "RPBE": 3.25, "optB86b-vdW": 3.29}}, "directions": "That barrier is for travel within the (0 0 1) plane or any equivalent. A vacancy that goes further than 5.5 Å from the guest wasn't tried, and might open more directions at that barrier.", "migration barrier in all three dimensions (an upper bound), eV": {"PBEsol": 6.16, "RPBE": 6.02, "optB86b-vdW": 6.1}}, "rates": {"about": "Each is log₁₀ of a rate in s⁻¹, as ν exp(−E/kT) with that functional's energy. ν is 3.2 THz, the frequency in a sine-shaped well of the limiting hop's r²SCAN height, length and mass. That leaves out the entropy and the number of equivalent hops, which can add two or more decades, and an error of 0.1 eV is 0.75 decades at 400 °C.", "one pair's passages over the highest saddle": {"100 °C": {"r²SCAN": -36.7, "PBEsol": -36.8, "RPBE": -35.2, "optB86b-vdW": -34.3}, "400 °C": {"r²SCAN": -14.8, "PBEsol": -14.8, "RPBE": -13.9, "optB86b-vdW": -13.5}, "800 °C": {"r²SCAN": -4.6, "PBEsol": -4.7, "RPBE": -4.1, "optB86b-vdW": -3.8}}}, "the lowest form, in r²SCAN": {"form": "The guest is on a site of Ta, 0.1 Å from its centre. Empty site: Ta (2.9 Å from the guest).", "guest's nearest atoms' distances, Å": {"C": [2.26, 2.26, 2.3]}, "guest's moment, μB": 0.2, "relaxation volume, Å³": 0.3, "atoms around the guest (x y z from it, Å)": "C -0.03 1.81 1.35; C 1.55 -0.93 1.36; C -1.61 -0.93 1.35; Ta -1.62 0.93 -2.40; Ta -0.01 -1.87 -2.40; Ta -1.58 2.66 0.09; Ta 1.52 -2.70 0.09; Ta 3.11 -0.05 0.11; Ta 1.51 2.72 0.11; Ta 1.51 0.87 2.59; Ta -3.13 -0.02 0.09; Ta -1.58 -2.70 0.09; Ta -1.58 0.87 2.58; Ta -0.04 -1.80 2.58"}, "the highest saddle, in r²SCAN": {"on a hop in which": "an atom of Ta moves 3.11 Å", "that atom's nearest atoms' distances, Å": {"Ta": [2.7, 2.75, 2.77, 3.32, 3.32, 3.44, 3.48], "Sc": [2.79], "C": [2.8, 2.84, 2.92, 2.95]}, "guest's nearest atoms' distances, Å": {"C": [2.22, 2.25, 2.25], "Ta": [2.79]}, "guest's moment, μB": 0.0, "relaxation volume, Å³": -0.6, "atoms around the guest (x y z from it, Å)": "C -0.04 1.80 1.31; C 1.56 -0.96 1.30; C -1.61 -0.96 1.25; Ta -0.81 -2.37 -1.22; Ta 1.52 0.81 -2.47; Ta -1.64 0.78 -2.45; Ta 1.51 2.65 0.02; Ta 1.50 0.84 2.53; Ta -0.08 -1.85 2.45; Ta 3.07 -0.05 0.03; Ta -1.61 2.62 0.02; Ta -3.10 -0.11 0.01; Ta -1.59 0.85 2.52; Ta 1.59 -2.75 0.06"}, "path": {"about": "Energies here are r²SCAN's with the quicker settings, over form A, which is the lowest with the final ones. These hops can be repeated without end, and each round advances the guest by 1.56 Å along [1 1 0] on average.", "forms": {"A": {"energy, eV": 0.0, "form": "The guest is on a site of Ta, 0.1 Å from its centre. Empty site: Ta (2.9 Å from the guest)."}, "B": {"energy, eV": 0.6, "form": "The guest is on a site of Ta, 0.06 Å from its centre. Empty site: Ta (3.1 Å from the guest)."}}, "hops": [{"from": "A", "to": "B", "in which": "an atom of Ta moves 3.11 Å", "top, eV": 3.65}, {"from": "B", "to": "B", "in which": "the guest moves 3.01 Å", "top, eV": 3.36}, {"from": "B", "to": "A", "in which": "an atom of Ta moves 3.11 Å", "top, eV": 3.65}, {"from": "A", "to": "A", "in which": "the guest moves 2.82 Å", "top, eV": 1.78}]}, "run_times": ["r²SCAN relaxation of the perfect supercell, in our DFT code (108 atoms): 64 s on 16 vCPUs (AMD EPYC).", "r²SCAN single points at the full cutoff, on the fine mesh with a search for lower electronic states, and on the coarse mesh, in our DFT code, 2 runs (107 to 108 atoms): 641 to 657 s each on 16 vCPUs (AMD EPYC).", "single points in PBEsol, RPBE, optB86b-vdW, in our DFT code, 2 runs (107 to 108 atoms): 102 to 114 s each on 8 vCPUs (AMD EPYC).", "relaxations of a reference crystal or molecule in each functional, in our DFT code, 8 runs (1 to 8 atoms): 4 to 23 s each on 8 vCPUs (AMD EPYC).", "a search for forms and paths with the learned potential PET-OMat-S 1.0, which only proposes structures (107 atoms): 532 s on 8 vCPUs (AMD EPYC).", "a stretch of the search for the lowest path, which is many r²SCAN relaxations and elastic bands, in our DFT code (107 atoms): 215 s on one H100.", "r²SCAN single points at the full cutoff, on the fine mesh with a search for lower electronic states, and on the coarse mesh, in our DFT code, 5 runs (107 to 108 atoms): 31 to 51 s each on one H100.", "single points in PBEsol, RPBE, optB86b-vdW, in our DFT code, 2 runs (107 to 108 atoms): 10 to 52 s each on one H100.", "a search for single sites' forms with the learned potential PET-OMat-S 1.0, which only proposes structures, 2 runs (107 to 108 atoms): 35 to 214 s each on 4 vCPUs (Intel Xeon).", "r²SCAN relaxations of one site, in our DFT code, 2 runs (107 to 108 atoms): 94 to 220 s each on 8 vCPUs (AMD EPYC, AMD EPYC 9755)."]}